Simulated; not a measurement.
{"formula": "C8H12ClNO6", "space_group": "P-1", "property": "relaxed structure and formation energy", "method": {"name": "r²SCAN+rVV10", "program": "dft", "known_error": "On molecular and organic crystals with hydrogen in our tests, none with a Hubbard U, it put 14 formation energies 0.1 eV per atom below their measured enthalpies, and made volumes 5% too small, on average. Its competing phases and elements may have used any of our builds. Put on one zero, their energies agreed within 0.13 meV per atom in nine of ten, but about one magnetic run in fifty ended in another state."}, "notes": ["The hull is built from a list of measured and predicted phases of these elements, in the same method. Most of those were relaxed by a learned potential and then loosely by DFT, which in a few left the potential's cell as it was.", "The formation energy leaves out zero-point energy, which matters with so much hydrogen, and in our tests those of compounds rich in N–H bonds lay 0.06 to 0.19 eV per atom below their measured enthalpies.", "The cohesive energy is relative to free atoms, and not to free molecules.", "An organic compound can lie far above the hull and still keep, since its bonds change only over high barriers.", "The groups are judged by their atoms' distances, and leave out bonds to metals.", "A label such as C1 counts that element's sites, in the structure's order.", "The formation energy is relative to graphite, H₂ molecules, O₂ molecules, N₂ molecules and Cl₂ molecules.", "Our list of phases has no other structure of this formula, so none was compared.", "In a crystal of molecules, the gap in r²SCAN+rVV10 was typically 35 to 45% narrower than by G₀W₀ in our tests."], "values": {"formation_energy_eV_per_atom": -0.305, "energy_above_hull_meV_per_atom": 452, "cohesive_energy_eV_per_atom": 4.34, "band_gap_eV": 4.2, "gap_is_direct": false, "least_direct_gap_eV": 4.22, "density_g_per_cm3": 1.74, "volume_Å3_per_atom": 8.66, "magnetic_order": "none", "covalent_groups_of_non_metals_per_formula_unit": {"C8H12NO2": 1, "ClO4": 1}, "dimensions_of_bonding": 0, "is_polar": false, "nearest_neighbours_Å": {"H–O": 0.98, "H–N": 1.02, "C–H": 1.08, "C–O": 1.36, "C–C": 1.38, "O–Cl": 1.44}, "neighbours": {"C1 and C3": "1 O at 1.36 to 1.37 Å and 2 C at 1.38 to 1.40 Å", "C2, C7 and C8": "1 H at 1.08 to 1.09 Å and 2 C at 1.38 to 1.40 Å (C–C–C 120 to 121°)", "C4": "3 C (1 at 1.39, 1 at 1.40 and 1 at 1.51 Å)", "C5": "2 H at 1.09 and 1.10 Å (107° apart) and 2 C at 1.51 and 1.52 Å (C–C–C 110°)", "C6": "2 H at 1.09 Å (108° apart), 1 N at 1.49 Å and 1 C at 1.52 Å (N–C–C 112°)", "H1, H2, H3, H8, H9, H11 and H12": "1 C at 1.08 to 1.10 Å", "H4 and H6": "1 O at 0.98 Å, facing 1 O at 1.80 to 1.95 Å (O–H···O 147 to 166°)", "H5 and H10": "1 N at 1.02 to 1.03 Å, facing 1 O at 2.00 to 2.05 Å (N–H···O 131 to 158°)", "H7": "1 N at 1.03 Å, facing 1 O at 1.84 Å (N–H···O 163°)", "O1, O4, O5 and O6": "1 Cl at 1.44 to 1.47 Å", "O2 and O3": "1 H at 0.98 Å and 1 C at 1.36 to 1.37 Å", "N": "3 H (1 at 1.02 and 2 at 1.03 Å) and 1 C at 1.49 Å", "Cl": "4 O (2 at 1.44, 1 at 1.45 and 1 at 1.47 Å)"}, "lowest_mixture_of_other_formulas": [{"formula": "H2O", "space_group": "R-3", "share_of_atoms": 0.429, "formation_energy_eV_per_atom": -1.067, "structure_is_from": "the Materials Project"}, {"formula": "C", "share_of_atoms": 0.25}, {"formula": "NH4Cl", "space_group": "P-43m", "share_of_atoms": 0.214, "formation_energy_eV_per_atom": -0.706, "structure_is_from": "the Materials Project"}, {"formula": "CO2", "space_group": "Pa-3", "share_of_atoms": 0.107, "formation_energy_eV_per_atom": -1.384, "structure_is_from": "the Materials Project"}], "energy_above_that_mixture_meV_per_atom": 452}, "structure": {"cell": {"a": 7.364, "b": 8.09, "c": 8.897, "alpha": 107.63, "beta": 94.64, "gamma": 103.4}, "sites": [["C", "2i", 0.0279, 0.199, 0.1879], ["C", "2i", 0.0544, 0.2311, 0.0461], ["C", "2i", 0.1697, 0.158, 0.2726], ["C", "2i", 0.2214, 0.2202, 0.9848], ["C", "2i", 0.2471, 0.2532, 0.8292], ["C", "2i", 0.2369, 0.4424, 0.8418], ["C", "2i", 0.3346, 0.143, 0.2111], ["C", "2i", 0.36, 0.1742, 0.0675], ["H", "2i", 0.0606, 0.7441, 0.0203], ["H", "2i", 0.1355, 0.1565, 0.7329], ["H", "2i", 0.0976, 0.459, 0.863], ["H", "2i", 0.1454, 0.8411, 0.6673], ["H", "2i", 0.1927, 0.3757, 0.5929], ["H", "2i", 0.2088, 0.0602, 0.4434], ["H", "2i", 0.2242, 0.594, 0.6926], ["H", "2i", 0.3426, 0.5444, 0.9382], ["H", "2i", 0.3825, 0.2336, 0.797], ["H", "2i", 0.4082, 0.5022, 0.6778], ["H", "2i", 0.4411, 0.1047, 0.2745], ["H", "2i", 0.4871, 0.1575, 0.0178], ["O", "2i", 0.1153, 0.5945, 0.4062], ["O", "2i", 0.1396, 0.7968, 0.7577], ["O", "2i", 0.1319, 0.1328, 0.4137], ["O", "2i", 0.2946, 0.8992, 0.5095], ["O", "2i", 0.2704, 0.7343, 0.2346], ["O", "2i", 0.4478, 0.6676, 0.4329], ["N", "2i", 0.2689, 0.4818, 0.691], ["Cl", "2i", 0.2814, 0.7218, 0.3929]], "relaxed_in": "r²SCAN+rVV10", "before_relaxation": {"source": "a measured one from the Crystallography Open Database", "space_group": "P-1", "cell": {"a": 7.493, "b": 8.225, "c": 8.952, "alpha": 106.91, "beta": 94.19, "gamma": 101.21}, "sites": [["C", "2i", 0.0281, 0.1984, 0.1855], ["C", "2i", 0.0493, 0.2264, 0.042], ["C", "2i", 0.1709, 0.1592, 0.2679], ["C", "2i", 0.2127, 0.2147, 0.9782], ["C", "2i", 0.2339, 0.2466, 0.822], ["C", "2i", 0.2424, 0.437, 0.8384], ["C", "2i", 0.3325, 0.1448, 0.2052], ["C", "2i", 0.3536, 0.173, 0.0601], ["H", "2i", 0.0479, 0.7464, 0.0135], ["H", "2i", 0.1287, 0.1721, 0.7425], ["H", "2i", 0.1286, 0.468, 0.8756], ["H", "2i", 0.1356, 0.8281, 0.6748], ["H", "2i", 0.166, 0.4079, 0.6125], ["H", "2i", 0.2032, 0.0727, 0.4374], ["H", "2i", 0.2683, 0.5888, 0.7001], ["H", "2i", 0.3474, 0.5108, 0.9185], ["H", "2i", 0.3478, 0.215, 0.7853], ["H", "2i", 0.369, 0.4472, 0.6521], ["H", "2i", 0.4287, 0.1158, 0.2603], ["H", "2i", 0.4648, 0.1638, 0.0171], ["O", "2i", 0.1177, 0.5972, 0.3975], ["O", "2i", 0.1354, 0.7928, 0.7555], ["O", "2i", 0.1372, 0.1365, 0.4112], ["O", "2i", 0.2891, 0.8854, 0.4946], ["O", "2i", 0.2897, 0.7193, 0.2304], ["O", "2i", 0.4358, 0.6524, 0.4398], ["N", "2i", 0.2635, 0.4738, 0.6858], ["Cl", "2i", 0.283, 0.7128, 0.387]]}}, "measured": ["Measured at 150 K: a = 7.493 Å, b = 8.225 Å, c = 8.952 Å, α = 106.91°, β = 94.19° and γ = 101.21° (Boghaei et al., Acta Crystallographica E, 2008; COD 2220132). The relaxed volume is 5.5% smaller. In the measured cell, the relaxed fractional coordinates put every atom but H within 0.21 Å of its measured place, and every H within 0.48 Å. A measured place of H is often rough, above all where it was found with X-rays, which hardly see H and put it too near the atom that it is bonded to."], "notes_on_the_results": {"notes": ["DFT reaches this structure both by itself and after a learned potential has taken the relaxation's first steps. No distortion of lower symmetry was looked for, except any that an order of spins or orbitals brings, so the crystal may be unstable against one.", "Its volume ends 5% smaller than in the measured structure from which it began. The calculation leaves out thermal and zero-point expansion.", "The strongest bonds, judged by their lengths, form separate C₈H₁₂O₂N and ClO₄ groups, and the shortest contact between those is H–O at 1.80 Å. Between atoms other than H it is O–O at 2.76 Å.", "No moments survive from a start with parallel spins.", "The band gap is indirect, from the zone-boundary point k = (0.5, 0, −0.5) to the zone-boundary point k = (0.5, −0.5, 0.5). The least direct gap lies at a point near k = (0.43, 0.23, −0.47). Here k is in the reciprocal axes of the conventional cell."]}, "run_times": {"relaxation_and_ground_state": ["The learned potential PET-MAD, first guess at the structure, which DFT may not use (56 atoms): 23 s on 4 vCPUs (Intel Xeon).", "r²SCAN+rVV10 single point, 2 runs (56 atoms, 18 k-points, spin-polarised): 8 to 14 s each on 16 vCPUs.", "r²SCAN+rVV10 relaxation, 5 runs (56 atoms): from 10 s (3×3×3 k-mesh, 3 steps) to 41 s (18 k-points, 15 steps) on 16 vCPUs, summing to 2.0 min.", "r²SCAN+rVV10 single point with band energies, 3 runs (56 atoms, 3×3×3 k-mesh): from 10 s (bands at 69 k-points) to 23 s (bands at 107 k-points) on 16 vCPUs, summing to 53 s.", "Together these used 54 vCPU-minutes."]}}